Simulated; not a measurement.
{"formula": "MnIrGa", "space_group": "P-62m", "property": "electric field gradients and quadrupole couplings", "method": {"name": "r²SCAN", "program": "dft", "known_error": "In our tests on 74 crystals, none a known magnet or with a U, 83 quadrupole couplings lay typically 10% from the measured ones, but small ones can be far off, and in four salts with nearly degenerate d orbitals Fe's Mössbauer splittings were mostly 1.6 to 3 times too large."}, "notes": ["Spin–orbit coupling is left out, which can move the gradients at and beside Ir. In our tests it moved some heavy elements' by next to nothing, and Bi's in Bi₂Se₃ by over half.", "The gradients are those of the magnetic state, whose order, uneven filling of the orbitals or slight distortion can give a site a gradient or an asymmetry that the structure's symmetry forbids. An NQR line leaves out the hyperfine field of that order, which would split it.", "The remaining notes are on the crystal's structure and ground state.", "r²SCAN can give a metal moments that are too large, or that the real one lacks, and can choose the wrong order.", "r²SCAN's large moments on Mn made several metals' volumes over 5% too large in our tests."], "caution": "Some of these results are doubtful; see the notes after them.", "values": {"sites": null}, "structure": {"cell": {"a": 7.208, "c": 2.904}, "sites": [["Mn", "3f", 0.3819, 0, 0], ["Ir", "1a", 0, 0, 0], ["Ir", "2d", "1/3", "2/3", 0.5], ["Ga", "3g", 0.7107, 0, 0.5]], "relaxed_in": "r²SCAN", "starting_structure": "a calculated one from the Alexandria database"}, "ground_state": {"method": "r²SCAN", "program": "dft", "energy_above_hull_meV_per_atom": 0, "magnetic_order": "antiferromagnetic"}, "notes_on_the_results": {"notes": ["The gradients are for atoms at rest. Vzz is the tensor's principal value of largest size, in 10²¹ V/m², and η its asymmetry. C_Q is the size of eQVzz/h, for ¹⁹¹Ir, which has spin 3/2 and Q = +816 mb (Stone, IAEA, INDC(NDS)-0833, 2021). A site's number counts its element's sites in the structure's order. None is given as a value, since a gradient at Ir didn't settle.", "The gradient at Ir1 didn't settle, since its Vzz of about +0.12 changes by 0.30 on a coarser mesh of k-points.", "At Ir2, Vzz = +5.00 along c and η = 0, so ¹⁹¹Ir has C_Q = 98.6 MHz and its NQR line at 49.3 MHz. A coarser mesh of k-points changes it by 6%.", "By Löwdin's projections, Ir2's d orbitals hold 8.16 electrons, and dxy + dx²−y² − (dxz + dyz)/2 − dz² is +0.05, with z along the axis of Vzz. These counts move charge from anions to cations, so they compare only between sites with like neighbours, and to about 0.03 electron. A positive imbalance makes Vzz more positive, but uneven p orbitals, which aren't counted, often outweigh it.", "Vzz at other sites: Mn −2.36, Ga +7.34 (with η = 0.85, so of unsure sign).", "At another element's site that isn't called unsure, a coarser mesh of k-points may change the gradient by up to a quarter, or by 0.04 × 10²¹ V/m² where it is small."]}, "run_times": {"this_property": ["r²SCAN single point with electric field gradients, 2 runs (18 atoms, spin-polarised, 800 eV cutoff): 2.5 min (441 k-points) and 5.9 min (891 k-points) on 16 vCPUs (Intel Xeon).", "r²SCAN single point (18 atoms, 441 k-points, spin-polarised): 3.2 min on 16 vCPUs (Intel Xeon).", "Together these used 3.1 vCPU-hours."]}}